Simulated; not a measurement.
{"formula": "TiWMnFe", "space_group": "F-43m", "property": "altermagnetism and spin splitting", "method": {"name": "r²SCAN", "program": "dft", "known_error": "Its classing of a given order agreed with a second analysis for all 137 antiferromagnets in our tests, so it is as sure as the calculated order and structure."}, "notes": ["The values leave out spin–orbit coupling.", "The remaining notes are on the crystal's structure and ground state.", "r²SCAN puts the magnetic metals Cr, Fe and Co too low in energy beside many of their compounds, so one that has been made can seem unstable, most of all where that element is among its competing phases.", "r²SCAN can give a metal moments that are too large, or that the real one lacks, and can choose the wrong order."], "structure": {"cell": {"a": 5.946}, "sites": [["Ti", "4a", 0, 0, 0], ["W", "4b", 0.5, 0.5, 0.5], ["Mn", "4c", 0.25, 0.25, 0.25], ["Fe", "4d", 0.75, 0.75, 0.75]], "relaxed_in": "r²SCAN", "starting_structure": "a calculated one from the Alexandria database"}, "values": {"is_altermagnet": false, "largest_spin_moment_within_a_sphere_μB": 1.59}, "ground_state": {"method": "r²SCAN", "program": "dft", "energy_above_hull_meV_per_atom": 124, "magnetic_order": "antiferromagnetic"}, "notes_on_the_results": {"notes": ["In the calculated order, spins are opposed in 2/3 of the Fe–Fe pairs at 4.20 Å and in none at 5.95 Å. The real crystal's pattern can be another.", "It isn't an altermagnet, since a translation takes one spin's atoms to the other's, which makes the two spins' bands the same at every k-point. None of the orders that were searched is one."]}}